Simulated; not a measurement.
{"material": "amorphous Bi₅₃Pb₃₃Ta₁₄ oxide", "nominal_atomic_percent": {"Bi": 21.41, "O": 59.6, "Pb": 13.33, "Ta": 5.66}, "how_its_cells_were_made": "The learned potential PET-MAD-S 1.6 cooled 6 melts of about 102 atoms (starting temperature 4000 to 4500 K) at 89 to 99 K/ps, with its pressure corrected to DFT's, to 45% of their starting temperature, and then to 300 K in a few ps. VASP, in r²SCAN+rVV10 without spin, then relaxed each glass's atoms and volume at 0 K. Springs kept the hot anions from pairing. So fast a quench leaves more disorder than a real glass has, and the composition may really crystallise or unmix.", "cells": 6, "density": {"method": "The volume that VASP's r²SCAN+rVV10 gave after the learned potential's quench.", "known_error": "It was 4% from the measured density (root mean square) in 45 oxide glasses and dense films.", "g_per_cm3": 8.25}, "thermal_conductivity": {"method": "Calculated by the harmonic theory of Allen and Feldman, in r²SCAN+rVV10 without spin, by our plane-wave PAW DFT code. That relaxed each cell's atoms again at its volume, to 0.003 eV/Å, and found its force constants by perturbation theory, at 500 eV and Γ. They were interpolated to 4×4×4 wavevectors, with the long-ranged forces of the Born charges. A mode's diffusivity sums its couplings to the others by the heat flux, and we gave that sum's delta function a Gaussian's standard deviation of 0.66 to 0.71 meV, which is four spacings of the lower half of the modes. The modes have Bose–Einstein statistics, and the structure is frozen at every temperature. Anharmonicity, the long free paths of sound waves, any electrons' heat and a film's interfaces are left out.", "known_error": "It usually reads low, and it failed its check on films. For about 55 bulk oxide glasses at room temperature, it gave a median 0.8 of the measured value, and 0.65 to 1.1 for eight in ten. About a quarter of those were measured as diffusivities, which we multiplied by our own heat capacities. For 19 oxide and nitride films the median was 0.8 too, but that range was 0.5 to 1.6, and it predicted the changes between one laboratory's films no better than assuming none. In–Zn and In–Ga–Zn oxides read 0.45 to 0.75, and no oxide of Hf or Zr could be checked. Other temperatures are nearly unchecked, and the cold values can be much lower still, as Si₃N₄'s was at 100 K.", "numerical_tests": "In tests on three to fourteen oxide cells each, other k-points, a higher cutoff or HSE06 moved the value at 300 K by under 2%. Twice the atoms moved Al₂O₃'s by 2%, and SiO₂'s by −1 ± 8%. VASP's force constants, with our own sum, agreed within 3% in two cells.", "at_300_k_w_per_m_k": 0.413, "its_standard_error_over_the_cells": 0.02, "by_cell_at_300_k_w_per_m_k": {"1": 0.467, "2": 0.378, "3": 0.397, "4": 0.36, "5": 0.447, "6": 0.432}, "thermal_diffusivity_at_300_k_mm2_per_s": 0.22, "by_temperature_w_per_m_k": {"100 K": 0.236, "150 K": 0.305, "200 K": 0.355, "250 K": 0.389, "300 K": 0.413, "400 K": 0.442, "500 K": 0.458, "600 K": 0.467}}, "minimum_thermal_conductivity": {"method": "Cahill and Pohl's formula, for comparison, with the speeds of sound from Voigt's averages of VASP's r²SCAN+rVV10 elastic constants. For those a learned potential proposed how the ions follow a strain.", "known_error": "For about 75 oxides and nitrides, the value at 300 K was a median 1.0 times the measured one, and 0.7 to 1.6 for eight in ten. Such cells' Young's moduli average about a fifth under the measured ones, so the speeds are probably a tenth low.", "longitudinal_and_transverse_speeds_km_per_s": [2.48, 1.34], "at_300_k_w_per_m_k": 0.4, "at_high_temperature_w_per_m_k": 0.41}, "thermodynamics": {"method": "Our harmonic sums over the same r²SCAN+rVV10 modes of our DFT code, at constant volume.", "known_error": "They weren't checked against measurements. They leave out anharmonicity, expansion, the glass transition and the configurational entropy.", "heat_capacity_j_per_g_k": {"100 K": 0.131, "150 K": 0.168, "200 K": 0.195, "250 K": 0.214, "300 K": 0.227, "400 K": 0.243, "500 K": 0.252, "600 K": 0.257}, "vibrational_entropy_at_300_k_j_per_k_and_mole_of_atoms": 30.2, "zero_point_energy_mev_per_atom": 49.8}, "vibrations": {"method": "Our sums over the same harmonic r²SCAN+rVV10 modes and Allen–Feldman diffusivities of our DFT code, with the cells pooled. A participation ratio is 1 where all atoms share a mode's energy equally.", "known_error": "They weren't checked against measurements. In four cells of various glasses, VASP's wavenumbers agreed within about 5 cm⁻¹ (root mean square). So small a cell describes the lowest band poorly, and overstates a localised mode's participation ratio.", "columns": ["per cent of the modes", "their mean diffusivity in mm²/s", "per cent of the conductivity at 300 K", "their mean participation ratio at Γ", "per cent of the infrared intensity at Γ, by the Born charges of every cell"], "by_wavenumber_per_cm": {"0 to 50": [10.1, 0.316, 17.3, 0.26, 0.7], "50 to 100": [17.1, 0.201, 18.4, 0.28, 2.4], "100 to 150": [12.7, 0.155, 10.3, 0.32, 4.4], "150 to 200": [7.8, 0.157, 6.3, 0.27, 4.5], "200 to 250": [6.8, 0.223, 7.4, 0.26, 9.2], "250 to 300": [7.1, 0.25, 8.3, 0.26, 13.1], "300 to 350": [6.2, 0.253, 6.9, 0.24, 11.8], "350 to 400": [5.9, 0.26, 6.4, 0.21, 9.1], "400 to 450": [5.1, 0.252, 5.0, 0.2, 9.1], "450 to 500": [5.2, 0.231, 4.3, 0.18, 8.5], "500 to 550": [4.4, 0.254, 3.7, 0.18, 7.5], "550 to 600": [3.9, 0.218, 2.5, 0.15, 6.0], "600 to 650": [2.9, 0.238, 1.8, 0.14, 5.2], "650 to 700": [1.9, 0.189, 0.9, 0.09, 4.2], "700 to 750": [0.9, 0.155, 0.3, 0.07, 2.2], "750 to 800": [0.8, 0.026, 0.0, 0.05, 0.9], "800 to 850": [1.0, 0.016, 0.0, 0.03, 0.9], "850 to 900": [0.2, 0.002, 0.0, 0.03, 0.1]}}, "dielectric_response": {"method": "Perturbation theory in r²SCAN+rVV10 by our DFT code, on a shifted 2×2×2 mesh, with the ions' part from the harmonic modes at Γ. One soft mode can dominate that part in a cell, so these are medians over every cell.", "known_error": "These weren't themselves checked against measurements. In 356 oxide cells both constants were a median 2% above those of a method in VASP, whose static constant erred by about 25% against measured oxides. That one was 1.6 to 1.8 times too high for five of nine films with much La or Zr, and only 0.4 to 0.6 of the four highest measured constants, those of Nb₂O₅, SrTa₂O₆, LaLuO₃ and a bismuth borate.", "electronic_dielectric_constant": 5.0, "static_dielectric_constant": 25.8, "mean_born_charges_e": {"Bi": 3.81, "O": -2.56, "Pb": 2.94, "Ta": 5.46}}, "run_times": ["r²SCAN+rVV10 relaxation, perturbation theory with a field and Allen–Feldman sums in our DFT code, 6 runs (98 to 104 atoms): 932 to 1,262 s each on 16 vCPUs (AMD EPYC)."]}